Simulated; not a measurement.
{"material": "amorphous Si₈₁Al₁₉ oxide", "nominal_atomic_percent": {"Al": 6.54, "O": 65.58, "Si": 27.88}, "how_its_cells_were_made": "The learned potential PET-MAD-S 1.6 cooled 6 melts of about 99 atoms (starting temperature 3800 to 4400 K) at 83 to 97 K/ps, with its pressure corrected to DFT's, to 45% of their starting temperature, and then to 300 K in a few ps. VASP, in r²SCAN+rVV10 without spin, then relaxed each glass's atoms and volume at 0 K. Springs kept the hot anions from pairing. So fast a quench leaves more disorder than a real glass has, and the composition may really crystallise or unmix.", "cell": "Number 1 of 6. One cell's values scatter about the glass's.", "atoms_in_the_cell": {"Al": 6, "O": 65, "Si": 28}, "structure": {"method": "A learned potential's quench, last relaxed in r²SCAN+rVV10 by our DFT code.", "cubic_cell_side_angstrom": 11.351, "positions_angstrom": {"Al": [[6.9, 8.64, 1.96], [1.86, 5.14, 3.58], [3.78, 1.82, 1.43], [2.31, 0.25, 8.3], [11.01, 7.56, 7.64], [1.39, 3.0, 5.68]], "O": [[10.55, 10.33, 9.99], [9.46, 1.45, 9.8], [2.45, 6.11, 4.86], [8.02, 10.67, 10.3], [7.62, 8.52, 6.13], [2.9, 3.16, 6.51], [0.35, 10.4, 1.85], [2.89, 8.61, 5.7], [4.13, 8.6, 8.03], [8.09, 5.96, 8.39], [2.11, 2.03, 1.59], [2.42, 1.85, 8.75], [11.1, 5.99, 8.22], [9.44, 8.15, 7.96], [9.68, 0.34, 0.75], [2.59, 7.73, 10.08], [0.32, 4.16, 6.4], [3.58, 9.61, 0.39], [4.43, 6.23, 9.15], [11.15, 1.46, 2.7], [9.4, 10.82, 3.18], [4.57, 0.65, 0.53], [8.83, 1.66, 4.32], [0.68, 8.76, 8.27], [7.14, 3.29, 2.95], [4.61, 2.73, 2.58], [0.18, 3.9, 1.75], [6.97, 10.44, 7.84], [6.23, 4.67, 7.19], [5.51, 10.25, 10.09], [9.55, 4.04, 3.44], [0.42, 7.38, 5.84], [10.1, 11.01, 5.66], [9.41, 7.23, 4.62], [7.2, 8.34, 3.59], [2.42, 6.76, 7.49], [5.4, 4.23, 4.65], [1.58, 8.12, 1.14], [8.11, 3.27, 8.45], [9.8, 1.64, 7.22], [7.51, 10.95, 5.22], [6.37, 4.65, 9.86], [4.26, 3.61, 8.85], [5.99, 9.9, 1.34], [5.39, 5.21, 2.19], [4.04, 7.11, 0.9], [7.77, 7.58, 0.99], [1.86, 10.61, 9.66], [10.72, 3.5, 8.84], [4.13, 4.63, 11.3], [9.36, 7.03, 10.38], [1.47, 3.38, 3.87], [0.43, 11.3, 7.79], [0.07, 5.82, 3.52], [9.71, 5.81, 1.4], [5.28, 9.73, 5.92], [0.69, 1.43, 5.71], [7.23, 8.31, 9.39], [2.73, 5.2, 2.13], [3.23, 10.91, 7.05], [7.02, 6.21, 5.12], [1.8, 4.37, 8.61], [7.89, 3.79, 5.43], [10.29, 8.32, 1.15], [0.25, 8.36, 3.43]], "Si": [[8.52, 7.38, 9.02], [10.94, 0.7, 6.58], [6.59, 4.74, 5.64], [10.45, 4.87, 2.44], [3.87, 9.5, 6.69], [2.94, 8.15, 0.26], [8.93, 0.08, 4.62], [7.8, 7.58, 4.85], [6.84, 9.93, 6.3], [0.91, 2.61, 2.46], [0.3, 4.53, 7.99], [5.62, 3.85, 3.08], [9.26, 7.18, 0.62], [9.44, 0.03, 10.53], [10.48, 0.09, 2.12], [4.76, 4.79, 9.8], [9.51, 2.49, 8.57], [6.93, 9.9, 9.38], [10.98, 7.24, 4.37], [7.23, 4.62, 8.48], [8.34, 3.15, 4.03], [2.16, 7.2, 5.96], [4.94, 10.46, 0.25], [0.31, 8.8, 1.85], [4.05, 5.54, 1.3], [3.36, 7.34, 8.71], [0.48, 10.13, 9.04], [2.87, 3.24, 8.12]]}}, "density": {"method": "The volume that VASP's r²SCAN+rVV10 gave after the learned potential's quench.", "known_error": "It was 4% from the measured density (root mean square) in 45 oxide glasses and dense films.", "g_per_cm3": 2.26}, "thermal_conductivity": {"method": "Calculated by the harmonic theory of Allen and Feldman, in r²SCAN+rVV10 without spin, by our plane-wave PAW DFT code. That relaxed the cell's atoms again at its volume, to 0.003 eV/Å, and found its force constants by perturbation theory, at 500 eV and Γ. They were interpolated to 4×4×4 wavevectors, with the long-ranged forces of the Born charges. A mode's diffusivity sums its couplings to the others by the heat flux, and we gave that sum's delta function a Gaussian's standard deviation of 1.5 meV, which is four spacings of the lower half of the modes. The modes have Bose–Einstein statistics, and the structure is frozen at every temperature. Anharmonicity, the long free paths of sound waves, any electrons' heat and a film's interfaces are left out.", "known_error": "It usually reads low, and it failed its check on films. For about 55 bulk oxide glasses at room temperature, it gave a median 0.8 of the measured value, and 0.65 to 1.1 for eight in ten. About a quarter of those were measured as diffusivities, which we multiplied by our own heat capacities. For 19 oxide and nitride films the median was 0.8 too, but that range was 0.5 to 1.6, and it predicted the changes between one laboratory's films no better than assuming none. In–Zn and In–Ga–Zn oxides read 0.45 to 0.75, and no oxide of Hf or Zr could be checked. Other temperatures are nearly unchecked, and the cold values can be much lower still, as Si₃N₄'s was at 100 K.", "at_300_k_w_per_m_k": 0.99, "along_x_y_and_z_at_300_k_w_per_m_k": [0.955, 1.12, 0.898], "by_temperature_w_per_m_k": {"100 K": 0.488, "150 K": 0.681, "200 K": 0.816, "250 K": 0.915, "300 K": 0.99, "400 K": 1.09, "500 K": 1.16, "600 K": 1.2}}, "dielectric_response": {"method": "Perturbation theory in r²SCAN+rVV10 by our DFT code, on a shifted 2×2×2 mesh, with the ions' part from the harmonic modes at Γ. One soft mode can dominate that part in a cell.", "known_error": "These weren't themselves checked against measurements. In 356 oxide cells both constants were a median 2% above those of a method in VASP, whose static constant erred by about 25% against measured oxides. That one was 1.6 to 1.8 times too high for five of nine films with much La or Zr, and only 0.4 to 0.6 of the four highest measured constants, those of Nb₂O₅, SrTa₂O₆, LaLuO₃ and a bismuth borate.", "electronic_dielectric_constant": 2.19, "static_dielectric_constant": 4.17, "mean_born_charges_e": {"Al": 2.58, "O": -1.62, "Si": 3.22}}, "run_times": ["r²SCAN+rVV10 relaxation, perturbation theory with a field and Allen–Feldman sums in our DFT code (99 atoms): 461 s on 16 vCPUs (AMD EPYC)."]}